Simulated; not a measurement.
{"material": "amorphous Y₂O₃", "defect": "interstitial Ni", "method": "These results are calculated by density functional theory, in the hybrid HSE06 unless a key names another functional. The film is modelled by 6 periodic cells, with no surface, which were chosen from 12 for a low energy and a wide gap. First the learned potential PET-MAD-S 1.6 quenched them from the melt at about 600 K/ps, with springs to keep hot anions from pairing. r²SCAN then aged each by keeping whichever of over 100 local disturbances lowered it, and r²SCAN+rVV10 relaxed it to zero stress. Plain r²SCAN then relaxed its atoms once more. Each site is a random hollow of a cell. The film only relaxes about the defect, and isn't melted or annealed with it, so an impurity that was there during growth may be bonded otherwise. The search can move the defect by a bond or more, and to another place at each charge. Our plane-wave PAW DFT code relaxed each charge at fixed volume and spin, first in r²SCAN (500 eV) from distorted starts and from the neighbouring charges' structures, and then in HSE06 (450 eV) from the best of those, and at some sites also from the bond that two holes make in the cell with nothing added, at the k-point (¼, ¼, ¼), with Γ too for the band edges. Spin–orbit coupling and zero-point motion are left out. Charged cells have Kumagai and Oba's correction, and vertical levels that of Gake et al., both in our own code, with the film's dielectric constants from perturbation theory in r²SCAN, at Γ in one to three of its cells. A carrier that is trapped away from the defect gets a point charge of its own, even in a neutral cell. Where such a neutral has one pair and no spin, the defect's point charge is shifted by the dipole of the ions' moves. With a distant carrier the correction is rough, and can be off by more than the error stated below.", "known_error": "In our tests, mostly on vacancies, H and main-group guests in oxides and nitrides, a site's thermodynamic level in HSE06 moved by 0.05 eV in VASP at the same structures (root mean square), by 0.2 in a cell four times as large, and by 0.2 with 60% more starts, which moved a mean of six sites by 0.1. Most hardly moved, and a few by 1 eV or more. Those starts moved HSE06's vertical levels by 0.4 eV, and formation energies in both HSE06 and r²SCAN by 0.2, apart from two sites in Si₃N₄. Where we compared them, HSE06's gaps of such cells lay from about 1.5 eV under measured ones (SiO₂ and AlN) to about 1 over (Nb₂O₅), so whether a level near an edge is in a real film's gap isn't settled.", "check_against_measurements": "In HSE06, eleven vertical levels in amorphous oxides were 0.9 eV from measured absorption, photoemission and detrapping energies (root mean square), which misses our bar of 0.6, though an absorption also has the attraction that these leave out. The error in a change was 1.2 eV, against 2.1 for predicting none. HSE06's thermodynamic levels in two silicate glasses failed against redox potentials in melts: under 80% of pairs were in order, and changes were worse than predicting none. A melt compensates each charge and these cells don't, and the errors follow the defect's charge, by about 1 eV for each unit.", "definitions": "A level is the Fermi level at which two relaxed charges are equal in energy, whatever barrier lies between them. A vertical level keeps the atoms of its first charge, and has no attraction between electron and hole. Each method's edges are its own highest filled and lowest empty levels of the same cell with nothing added. They can be tail states, and they and the film's own traps can lie on the miscoordinated atoms that a fast quench leaves. U is the level at which a charge gains an electron less that at which it loses one. It is given only at sites where every carrier is on or beside the defect, and the spin on the Ni changes in both steps with no bond between anions made or broken, so its mean needn't be the difference of the mean levels. A carrier counts as spread if under about half of it lies in a sphere of 15 atoms' volume. So small a cell can't hold a shallow, hydrogen-like state. A state with no unpaired electron is spin-restricted. Some vertical levels' final states were also tried with two unpaired electrons, of parallel or opposed spins, and the lowest that is on or beside the defect counts. Each method has its own state of each charge, which is the lowest that it found before any correction, except that one with a spread carrier has to be 0.7 eV lower to count, and one with a carrier trapped elsewhere 0.5 eV. Charges that weren't tried can be lower, as the film itself can trap further carriers. A bond is any contact within 0.45 Å of the covalent radii's sum that no third atom bridges at over 80°. But two cations, or two anions, that have two N or O neighbours in common count as bonded only if they share a filled orbital near the gap. Formation energies have the Fermi level at the method's own valence edge, and exchange atoms with fcc Ni. They leave out what the glass itself gained, where undoing the defect shows a gain. If the Ni held all the change, its formal valence would be the charge. An atom's spin or share is that in its Voronoi cell. Where a state lists contacts between the film's cations, two that have an N or O neighbour in common appear only if they share a filled orbital near the gap. A real bond can be missing from that list.", "charges_tried": ["+4", "+3", "+2", "+1", "0"], "site": "2 of 6", "place_angstrom": [0.82, 0.36, 7.98], "the_host_cells_atoms_by_number_of_bonds_in_r2scan": {"O": {"3": 4, "4": 47, "5": 11, "6": 1}, "Y": {"5": 3, "6": 27, "7": 12}}, "structure_before_relaxing_made_from_the_r2scan_host": {"lattice_angstrom": [[11.455, 0.092, 0.089], [0.092, 11.572, -0.126], [0.09, -0.124, 11.455]], "positions_angstrom": {"O1": [4.15, 7.59, 1.45], "O2": [3.32, 0.15, 6.39], "O3": [8.5, 4.75, 6.51], "O4": [3.83, 10.41, 1.2], "O5": [8.92, -0.12, 9.25], "O6": [6.04, 8.79, 7.03], "O7": [9.26, 0.54, 0.74], "O8": [3.21, 8.21, 4.24], "O9": [7.37, 13.41, 3.68], "O10": [1.26, 9.61, 11.35], "O11": [6.5, 11.57, 6.21], "O12": [5.16, 11.05, 3.72], "O13": [8.3, 5.73, 9.24], "O14": [3.01, 2.7, 5.67], "O15": [9.29, 10.28, 6.3], "O16": [1.17, 6.9, 1.52], "O17": [6.45, 7.54, 3.89], "O18": [9.6, 9.3, 11.13], "O19": [0.4, 8.62, 5.49], "O20": [8.01, 2.88, 9.54], "O21": [9.29, 7.41, 6.0], "O22": [3.98, 9.68, 9.86], "O23": [5.86, 2.96, 6.08], "O24": [5.26, 3.22, 8.71], "O25": [3.63, 4.9, 2.21], "O26": [6.92, 2.19, 1.05], "O27": [11.32, 3.53, 6.54], "O28": [2.97, 9.13, 7.36], "O29": [8.6, 8.38, 8.49], "O30": [8.04, 9.95, 3.77], "O31": [5.69, 5.8, 7.68], "O32": [11.65, 6.33, 7.05], "O33": [6.07, 7.44, 9.97], "O34": [3.59, 5.32, 4.93], "O35": [9.76, 6.69, 3.42], "O36": [2.46, 3.6, 8.33], "O37": [0.7, 0.8, 0.2], "O38": [7.3, 8.3, 1.05], "O39": [4.67, 4.47, 11.12], "O40": [4.44, 2.32, 3.11], "O41": [-0.59, 4.27, 9.55], "O42": [10.25, 3.59, 0.99], "O43": [6.17, 0.18, 9.04], "O44": [7.22, 5.12, 11.94], "O45": [0.8, 5.19, 4.1], "O46": [1.7, 10.59, 3.31], "O47": [2.89, 6.92, 9.91], "O48": [2.9, 0.8, 9.14], "O49": [0.15, 7.43, 9.55], "O50": [6.61, 10.89, 0.46], "O51": [6.46, 4.93, 3.2], "O52": [9.55, 3.8, 3.85], "O53": [9.9, 0.8, 3.59], "O54": [0.5, 0.48, 5.97], "O55": [8.9, 1.73, 6.65], "O56": [0.16, 10.06, 8.44], "O57": [1.88, 4.11, 11.0], "O58": [9.65, 6.49, 0.62], "O59": [10.59, 9.57, 2.28], "O60": [4.03, 1.57, 0.29], "O61": [0.95, 2.18, 3.07], "O62": [2.92, 6.2, 7.37], "O63": [-0.2, 1.56, 8.88], "Y64": [9.75, 3.48, 7.99], "Y65": [6.03, 9.42, 4.78], "Y66": [4.6, 6.49, 3.45], "Y67": [7.4, 3.78, 4.8], "Y68": [0.33, 2.67, 10.79], "Y69": [7.76, 6.56, 2.3], "Y70": [6.23, 4.97, 9.73], "Y71": [1.9, -1.37, 5.56], "Y72": [1.86, 8.81, 9.34], "Y73": [5.47, 3.79, 1.54], "Y74": [1.27, 5.49, 8.82], "Y75": [7.63, 10.21, 7.83], "Y76": [5.14, 0.53, 1.92], "Y77": [10.67, 8.26, 7.6], "Y78": [8.28, 7.58, 10.51], "Y79": [7.5, 0.82, 10.76], "Y80": [4.35, 10.89, 8.0], "Y81": [6.79, 1.95, 7.79], "Y82": [10.51, 11.75, 7.42], "Y83": [4.1, 4.32, 6.89], "Y84": [-0.35, 5.28, 2.22], "Y85": [9.95, 8.81, 4.38], "Y86": [8.99, 4.65, -0.48], "Y87": [1.83, 1.78, 7.3], "Y88": [1.93, 6.74, 5.53], "Y89": [11.24, 8.05, 11.92], "Y90": [11.06, 2.31, 4.8], "Y91": [4.47, 7.55, 8.27], "Y92": [2.95, 5.94, 0.39], "Y93": [11.67, 0.2, 2.39], "Y94": [2.51, 8.91, 2.22], "Y95": [10.78, 11.05, 10.46], "Y96": [3.64, 2.83, 10.08], "Y97": [8.29, 11.86, 4.87], "Y98": [7.64, 6.74, 7.28], "Y99": [2.63, 3.6, 3.69], "Y100": [5.28, 8.99, 0.15], "Y101": [8.83, 2.24, 2.2], "Y102": [10.34, 5.51, 5.44], "Y103": [4.73, 1.3, 5.06], "Y104": [2.81, -0.21, 11.18], "Y105": [8.48, 10.14, 1.53], "Ni106": [0.82, 0.36, 7.98]}}, "gap_in_hse06_ev": 5.22, "gap_in_r2scan_ev": 4.22, "levels": [{"charges": "+4/+3", "above_valence_edge_in_hse06_ev": -0.3, "below_conduction_edge_in_hse06_ev": 5.52, "above_valence_edge_in_r2scan_ev": -0.59, "notes_on_hse06": ["Here it lies below the valence edge, so charge +4 is at best metastable."]}, {"charges": "+3/+2", "above_valence_edge_in_hse06_ev": 0.85, "below_conduction_edge_in_hse06_ev": 4.37, "above_valence_edge_in_r2scan_ev": 0.54}, {"charges": "+2/+1", "above_valence_edge_in_hse06_ev": 2.47, "below_conduction_edge_in_hse06_ev": 2.75, "above_valence_edge_in_r2scan_ev": 1.62}, {"charges": "+1/0", "above_valence_edge_in_hse06_ev": 3.62, "below_conduction_edge_in_hse06_ev": 1.6, "above_valence_edge_in_r2scan_ev": 2.54}], "vertical_levels": [{"from_charge": "+4", "to_charge": "+3", "above_valence_edge_in_hse06_ev": 0.85, "below_conduction_edge_in_hse06_ev": 4.37}, {"from_charge": "+3", "to_charge": "+2", "above_valence_edge_in_hse06_ev": 2.29, "below_conduction_edge_in_hse06_ev": 2.93}, {"from_charge": "+2", "to_charge": "+3", "above_valence_edge_in_hse06_ev": -0.44, "below_conduction_edge_in_hse06_ev": 5.66, "notes_on_hse06": ["Here it lies within the valence band."]}, {"from_charge": "+2", "to_charge": "+1", "above_valence_edge_in_hse06_ev": 3.66, "below_conduction_edge_in_hse06_ev": 1.56}, {"from_charge": "+1", "to_charge": "+2", "above_valence_edge_in_hse06_ev": 1.17, "below_conduction_edge_in_hse06_ev": 4.05}, {"from_charge": "0", "to_charge": "+1", "above_valence_edge_in_hse06_ev": 1.96, "below_conduction_edge_in_hse06_ev": 3.27}], "u_by_charge_in_hse06_ev": {"+3": 1.15, "+2": 1.62, "+1": 1.15}, "gained_by_the_glass_itself_in_r2scan_ev": 0.02, "states_in_hse06": [{"charge": "+4", "unpaired_electrons": 0, "carriers": "on or beside the defect", "formation_energy_in_r2scan_ev": -2.07, "correction_included_in_hse06_ev": 1.95, "bonds_of_the_added_Ni": "O at 1.77, O at 1.77, O at 1.85, O at 1.88, O at 1.89 Å", "other_minima": [{"uncorrected_energy_over_this_in_hse06_ev": -0.48, "unpaired_electrons": 2, "carriers": "some trapped elsewhere in the film"}, {"uncorrected_energy_over_this_in_hse06_ev": -0.03, "unpaired_electrons": 4, "carriers": "some trapped elsewhere in the film"}, {"uncorrected_energy_over_this_in_hse06_ev": 0.01, "unpaired_electrons": 2}], "unpaired_electrons_tried_in_either_method": [0, 2, 4], "starts": {"HSE06": 4, "r²SCAN": 21}, "largest_force_ev_per_angstrom": 0.037, "relaxed_positions_of_atoms_that_moved_over_0.15_angstrom": {"O2": [3.52, -0.01, 6.31], "O3": [8.32, 5.19, 6.22], "O5": [9.0, 0.09, 9.28], "O6": [5.9, 8.99, 7.14], "O8": [3.06, 8.11, 4.32], "O9": [7.39, 13.56, 3.48], "O10": [1.27, 9.38, 11.65], "O11": [6.61, 11.68, 6.17], "O13": [8.37, 5.74, 9.08], "O15": [9.44, 10.78, 6.31], "O18": [9.63, 9.24, 11.29], "O19": [0.39, 8.36, 5.61], "O20": [7.99, 3.06, 9.33], "O21": [9.07, 7.87, 5.96], "O22": [4.01, 9.54, 9.91], "O26": [7.38, 2.79, 0.66], "O27": [11.4, 2.6, 6.76], "O28": [2.5, 9.55, 7.79], "O30": [8.09, 10.22, 3.82], "O32": [11.1, 5.86, 7.06], "O35": [9.9, 7.21, 3.2], "O37": [0.71, 0.7, 0.4], "O41": [-0.64, 3.9, 9.49], "O44": [7.24, 5.44, 11.78], "O45": [0.54, 5.02, 4.18], "O46": [1.62, 10.49, 3.5], "O47": [2.97, 6.69, 9.94], "O48": [2.81, 0.53, 8.99], "O49": [0.14, 7.17, 9.41], "O50": [6.58, 11.08, 0.5], "O51": [6.44, 5.08, 3.13], "O52": [9.42, 4.24, 3.65], "O53": [10.06, 1.22, 3.78], "O54": [0.77, -0.23, 6.85], "O55": [8.7, 2.24, 6.56], "O56": [0.16, 9.84, 8.72], "O59": [10.51, 9.96, 2.43], "O60": [4.0, 1.43, 0.13], "O61": [1.08, 2.25, 3.21], "O62": [2.69, 6.3, 7.35], "O63": [0.33, 0.8, 9.17], "Y64": [9.52, 4.14, 7.83], "Y65": [6.2, 9.56, 4.79], "Y67": [7.32, 3.9, 4.73], "Y71": [2.1, -1.67, 5.59], "Y72": [1.78, 8.45, 9.77], "Y74": [1.2, 5.29, 8.84], "Y75": [7.81, 10.37, 7.82], "Y76": [4.99, 0.45, 1.92], "Y77": [10.68, 8.11, 7.68], "Y80": [4.55, 10.8, 8.01], "Y82": [10.37, 12.4, 7.46], "Y85": [10.03, 9.27, 4.51], "Y86": [8.89, 4.47, -0.45], "Y87": [1.99, 1.77, 7.1], "Y88": [1.78, 6.51, 5.42], "Y89": [11.02, 8.15, 12.56], "Y90": [11.07, 2.99, 4.67], "Y93": [11.74, 0.35, 2.63], "Y95": [10.7, 11.01, 10.64], "Y97": [8.35, 12.17, 4.85], "Y98": [7.49, 6.99, 7.31], "Y99": [2.81, 3.55, 3.61], "Y102": [9.98, 6.08, 5.13], "Y105": [8.35, 10.27, 1.57], "Ni106": [1.36, -0.57, 8.48]}}, {"charge": "+3", "unpaired_electrons": 1, "carriers": "on or beside the defect", "lowest_of_the_charges_tried_at_fermi_levels": "below 0.85 eV", "formation_energy_in_r2scan_ev": -2.66, "correction_included_in_hse06_ev": 1.17, "bonds_of_the_added_Ni": "O at 1.82, O at 1.88, O at 1.94, O at 1.94, O at 1.97 Å", "atoms_with_most_spin": [{"atom": "Ni106", "spin": 0.83}, {"atom": "O54", "spin": 0.18, "from_the_added_atom_angstrom": 2.0, "bonds": "Ni at 1.97, Y at 2.20, Y at 2.22, Y at 2.27 Å"}], "other_minima": [{"uncorrected_energy_over_this_in_hse06_ev": 0.29, "unpaired_electrons": 3}], "unpaired_electrons_tried_in_either_method": [1, 3], "starts": {"HSE06": 6, "r²SCAN": 21}, "largest_force_ev_per_angstrom": 0.01, "relaxed_positions_of_atoms_that_moved_over_0.15_angstrom": {"O2": [3.53, -0.01, 6.32], "O3": [8.32, 5.17, 6.24], "O5": [9.02, 0.06, 9.28], "O6": [5.92, 8.99, 7.15], "O8": [3.05, 8.1, 4.31], "O9": [7.38, 13.55, 3.48], "O10": [1.27, 9.36, 11.68], "O11": [6.61, 11.68, 6.17], "O15": [9.41, 10.75, 6.3], "O17": [6.4, 7.68, 3.85], "O18": [9.63, 9.22, 11.31], "O19": [0.36, 8.35, 5.62], "O20": [8.04, 3.0, 9.34], "O21": [9.05, 7.86, 5.98], "O26": [7.38, 2.78, 0.67], "O27": [11.35, 2.69, 6.82], "O28": [2.55, 9.49, 7.78], "O30": [8.07, 10.21, 3.82], "O31": [5.57, 5.92, 7.66], "O32": [11.1, 5.86, 7.09], "O35": [9.88, 7.19, 3.22], "O37": [0.72, 0.69, 0.41], "O41": [-0.65, 3.92, 9.52], "O44": [7.22, 5.43, 11.79], "O45": [0.53, 5.01, 4.2], "O46": [1.65, 10.51, 3.48], "O47": [2.98, 6.69, 9.94], "O48": [2.86, 0.58, 9.01], "O49": [0.15, 7.14, 9.44], "O50": [6.59, 11.08, 0.5], "O51": [6.44, 5.07, 3.14], "O52": [9.42, 4.22, 3.67], "O53": [10.05, 1.21, 3.79], "O54": [0.77, -0.13, 6.7], "O55": [8.7, 2.22, 6.54], "O56": [0.16, 9.8, 8.76], "O59": [10.51, 9.94, 2.46], "O60": [4.0, 1.44, 0.16], "O61": [1.06, 2.26, 3.21], "O62": [2.68, 6.29, 7.34], "O63": [0.33, 0.81, 9.19], "Y64": [9.56, 4.1, 7.83], "Y65": [6.18, 9.56, 4.8], "Y68": [0.38, 2.53, 10.86], "Y71": [2.04, -1.6, 5.63], "Y72": [1.76, 8.46, 9.77], "Y74": [1.2, 5.28, 8.84], "Y75": [7.81, 10.36, 7.82], "Y76": [5.0, 0.45, 1.91], "Y77": [10.69, 8.11, 7.72], "Y80": [4.53, 10.81, 8.02], "Y82": [10.43, 12.36, 7.44], "Y85": [10.01, 9.26, 4.54], "Y86": [8.87, 4.45, -0.45], "Y87": [1.97, 1.74, 7.11], "Y88": [1.78, 6.53, 5.42], "Y89": [11.02, 8.13, 12.58], "Y90": [11.06, 2.98, 4.7], "Y93": [11.74, 0.34, 2.64], "Y95": [10.72, 10.99, 10.62], "Y97": [8.34, 12.16, 4.86], "Y98": [7.49, 6.98, 7.33], "Y99": [2.8, 3.55, 3.62], "Y102": [9.98, 6.07, 5.16], "Y105": [8.36, 10.26, 1.58], "Ni106": [1.38, -0.58, 8.51]}}, {"charge": "+2", "unpaired_electrons": 2, "carriers": "on or beside the defect", "lowest_of_the_charges_tried_at_fermi_levels": "above 0.85 eV and below 2.47 eV", "formation_energy_in_r2scan_ev": -2.11, "correction_included_in_hse06_ev": 0.62, "bonds_of_the_added_Ni": "O at 1.90, O at 1.96, O at 2.04, O at 2.08, O at 2.23 Å", "atoms_with_most_spin": [{"atom": "Ni106", "spin": 1.65}], "other_minima": [{"uncorrected_energy_over_this_in_hse06_ev": 0.22, "unpaired_electrons": 0}], "unpaired_electrons_tried_in_either_method": [0, 2], "starts": {"HSE06": 2, "r²SCAN": 16}, "largest_force_ev_per_angstrom": 0.023, "relaxed_positions_of_atoms_that_moved_over_0.15_angstrom": {"O2": [3.5, 0.03, 6.37], "O3": [8.33, 5.17, 6.24], "O6": [5.98, 8.99, 7.12], "O8": [3.05, 8.09, 4.3], "O9": [7.36, 13.54, 3.45], "O10": [1.31, 9.35, 11.72], "O11": [6.6, 11.71, 6.17], "O15": [9.4, 10.76, 6.3], "O16": [1.13, 6.75, 1.58], "O17": [6.39, 7.67, 3.84], "O18": [9.64, 9.21, 11.32], "O19": [0.35, 8.35, 5.63], "O20": [8.21, 2.84, 9.31], "O21": [9.04, 7.87, 5.98], "O24": [5.3, 3.37, 8.7], "O26": [7.38, 2.8, 0.64], "O27": [11.34, 2.73, 6.84], "O28": [2.77, 9.29, 7.67], "O30": [8.07, 10.2, 3.81], "O31": [5.55, 5.96, 7.62], "O32": [11.09, 5.87, 7.1], "O35": [9.87, 7.19, 3.22], "O37": [0.74, 0.7, 0.43], "O41": [-0.65, 4.01, 9.54], "O44": [7.2, 5.46, 11.77], "O45": [0.51, 5.01, 4.21], "O46": [1.67, 10.53, 3.49], "O47": [3.06, 6.71, 9.93], "O49": [0.2, 7.11, 9.48], "O50": [6.61, 11.08, 0.51], "O52": [9.41, 4.21, 3.66], "O53": [10.03, 1.2, 3.77], "O54": [0.74, -0.11, 6.68], "O55": [8.69, 2.25, 6.47], "O56": [0.18, 9.73, 8.82], "O59": [10.53, 9.93, 2.47], "O61": [1.03, 2.26, 3.22], "O62": [2.67, 6.23, 7.33], "O63": [0.21, 0.95, 9.24], "Y64": [9.59, 4.09, 7.84], "Y65": [6.2, 9.55, 4.8], "Y70": [6.08, 5.24, 9.77], "Y71": [2.04, -1.6, 5.67], "Y72": [1.8, 8.49, 9.78], "Y74": [1.21, 5.27, 8.85], "Y75": [7.81, 10.34, 7.81], "Y77": [10.71, 8.12, 7.77], "Y80": [4.51, 10.83, 8.05], "Y82": [10.42, 12.38, 7.47], "Y85": [10.01, 9.27, 4.56], "Y86": [8.82, 4.43, -0.48], "Y87": [1.96, 1.75, 7.14], "Y88": [1.78, 6.54, 5.42], "Y89": [11.04, 8.13, 12.57], "Y90": [11.03, 2.97, 4.71], "Y91": [4.3, 7.61, 8.26], "Y93": [11.74, 0.34, 2.64], "Y97": [8.33, 12.16, 4.85], "Y98": [7.49, 6.98, 7.34], "Y99": [2.77, 3.55, 3.63], "Y102": [9.98, 6.09, 5.17], "Y105": [8.38, 10.26, 1.56], "Ni106": [1.41, -0.57, 8.47]}}, {"charge": "+1", "unpaired_electrons": 1, "carriers": "on or beside the defect", "lowest_of_the_charges_tried_at_fermi_levels": "above 2.47 eV and below 3.62 eV", "formation_energy_in_r2scan_ev": -0.5, "correction_included_in_hse06_ev": 0.19, "bonds_of_the_added_Ni": "O at 1.92, O at 2.02, O at 2.09, O at 2.34 Å", "atoms_with_most_spin": [{"atom": "Ni106", "spin": 0.97}], "other_minima": [{"uncorrected_energy_over_this_in_hse06_ev": 0.19, "unpaired_electrons": 1}], "unpaired_electrons_tried_in_either_method": [1, 3], "starts": {"HSE06": 4, "r²SCAN": 15}, "largest_force_ev_per_angstrom": 0.046, "relaxed_positions_of_atoms_that_moved_over_0.15_angstrom": {"O2": [3.5, 0.01, 6.36], "O3": [8.32, 5.12, 6.26], "O6": [6.0, 8.95, 7.1], "O8": [3.04, 8.05, 4.26], "O9": [7.38, 13.52, 3.47], "O10": [1.3, 9.34, 11.68], "O15": [9.37, 10.7, 6.28], "O16": [1.12, 6.74, 1.59], "O18": [9.64, 9.22, 11.29], "O19": [0.34, 8.33, 5.62], "O20": [8.14, 2.88, 9.33], "O21": [9.03, 7.82, 5.97], "O26": [7.38, 2.77, 0.66], "O27": [11.31, 2.75, 6.87], "O28": [2.82, 9.23, 7.62], "O30": [8.07, 10.18, 3.79], "O31": [5.55, 5.92, 7.62], "O32": [11.09, 5.86, 7.12], "O35": [9.84, 7.12, 3.24], "O37": [0.74, 0.7, 0.44], "O41": [-0.66, 4.02, 9.57], "O44": [7.19, 5.44, 11.79], "O45": [0.53, 4.98, 4.22], "O46": [1.69, 10.51, 3.47], "O47": [3.0, 6.74, 9.92], "O49": [0.17, 7.15, 9.48], "O50": [6.61, 11.07, 0.5], "O52": [9.43, 4.16, 3.7], "O53": [10.04, 1.17, 3.77], "O54": [0.7, -0.02, 6.48], "O55": [8.69, 2.18, 6.49], "O56": [0.11, 9.76, 8.69], "O59": [10.53, 9.88, 2.45], "O61": [1.04, 2.24, 3.21], "O62": [2.67, 6.2, 7.32], "O63": [0.18, 1.01, 9.25], "Y64": [9.6, 4.05, 7.85], "Y65": [6.19, 9.54, 4.79], "Y70": [6.11, 5.17, 9.75], "Y71": [1.98, -1.57, 5.7], "Y72": [1.77, 8.56, 9.69], "Y74": [1.2, 5.29, 8.85], "Y75": [7.79, 10.33, 7.81], "Y76": [5.01, 0.44, 1.92], "Y77": [10.68, 8.12, 7.75], "Y80": [4.49, 10.81, 8.04], "Y82": [10.47, 12.3, 7.44], "Y85": [10.0, 9.21, 4.53], "Y86": [8.83, 4.44, -0.46], "Y87": [1.95, 1.7, 7.17], "Y88": [1.79, 6.54, 5.42], "Y89": [11.07, 8.11, 12.49], "Y90": [11.06, 2.92, 4.73], "Y91": [4.31, 7.59, 8.28], "Y93": [11.76, 0.31, 2.64], "Y97": [8.33, 12.13, 4.85], "Y98": [7.48, 6.96, 7.33], "Y99": [2.78, 3.53, 3.63], "Y102": [9.98, 6.03, 5.19], "Ni106": [1.45, -0.54, 8.64]}}, {"charge": "0", "unpaired_electrons": 0, "carriers": "on or beside the defect", "lowest_of_the_charges_tried_at_fermi_levels": "above 3.62 eV", "formation_energy_in_r2scan_ev": 2.04, "bonds_of_the_added_Ni": "O at 1.84, O at 1.85, Y at 2.69, Y at 2.77, Y at 3.46 Å", "other_minima": [{"uncorrected_energy_over_this_in_hse06_ev": 0.05, "unpaired_electrons": 0}], "unpaired_electrons_tried_in_either_method": [0, 2], "starts": {"HSE06": 2, "r²SCAN": 18}, "largest_force_ev_per_angstrom": 0.007, "relaxed_positions_of_atoms_that_moved_over_0.15_angstrom": {"O10": [1.37, 9.47, 11.51], "Y87": [1.79, 1.92, 7.15], "Ni106": [1.39, -0.25, 8.83]}}]}